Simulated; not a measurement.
{"formula": "BaLa2CoS5", "space_group": "I4/mcm", "property": "electronic permittivity and Born charges", "method": {"name": "HSE06 perturbation theory, with the ions held, on the structure from r²SCAN, in its magnetic order", "program": "dft", "known_error": "In our tests of HSE06 on 15 magnetic insulators, beside four in which it gave no value or didn't finish, the electronic permittivity was typically 6% from the measured one, and no crystal's mean error was much over 10%, except in two compounds of Eu, whose values were 20 and 51% too high."}, "notes": ["The indices and the reflectance, at normal incidence, hold well below the gap and above the vibrations, and the polarisability is by Clausius and Mossotti's relation. A single permittivity is a mean over directions, and the single index and the reflectance follow from the mean electronic permittivity. The principal indices are listed lowest first, and the birefringence is their spread.", "Tensors have x along a and y in the plane of a and b, and a Born tensor is that of the atom at its site's listed position, with a row for each direction of the field. An element's sites are numbered in the structure's order.", "The structure's stability wasn't tested in HSE06.", "The remaining notes are on the crystal's structure and ground state.", "r²SCAN can choose the wrong magnetic order, or give one to a crystal that really has none."], "caution": "Some of these results are doubtful; see the notes after them.", "values": {"electronic_permittivity": 6.27, "refractive_index": 2.5, "principal_refractive_indices": [2.494, 2.494, 2.523], "birefringence": 0.029, "reflectance_below_the_gap": 0.184, "electronic_polarisability_Å3_per_formula_unit": 33.0, "electronic_permittivity_tensor": [[6.22, 0, 0], [0, 6.22, 0], [0, 0, 6.36]], "born_charges_e": [{"site": "Ba", "mean": 2.92, "tensor": [[2.8, 0, 0], [0, 2.8, 0], [0, 0, 3.17]]}, {"site": "La", "mean": 4.16, "tensor": [[4.43, 0.3, 0], [0.3, 4.43, 0], [0, 0, 3.62]]}, {"site": "Co", "mean": 1.75, "tensor": [[1.3, 0, 0], [0, 1.3, 0], [0, 0, 2.66]]}, {"site": "S1", "mean": -2.8, "tensor": [[-3.27, 0.37, 0], [-0.37, -3.27, 0], [0, 0, -1.87]]}, {"site": "S2", "mean": -2.55, "tensor": [[-2.43, -0.25, -0.29], [-0.25, -2.43, -0.29], [-0.35, -0.35, -2.8]]}]}, "structure": {"cell": {"a": 7.985, "c": 13.603}, "sites": [["Ba", "4a", 0, 0, 0.25], ["La", "8h", 0.1643, 0.6643, 0], ["Co", "4b", 0, 0.5, 0.25], ["S", "4c", 0, 0, 0], ["S", "16l", 0.147, 0.647, 0.3624]], "relaxed_in": "r²SCAN", "starting_structure": "a measured one from the Crystallography Open Database"}, "ground_state": {"method": "r²SCAN", "program": "dft", "energy_above_hull_meV_per_atom": 0, "magnetic_order": "antiferromagnetic"}, "notes_on_the_results": {"notes": ["Where the gap without exact exchange is narrow or closed, as it is here, HSE06's electronic permittivity can be far off.", "The remaining notes are on the crystal's structure and ground state.", "Without a U, the gap in r²SCAN of a compound with moments on an open d shell can be several times too narrow."]}, "run_times": {"this_property": ["HSE06 single point (18 atoms, 3×3×3 k-mesh, spin-polarised): 67 s on 16 vCPUs (Intel Xeon).", "HSE06 DFPT permittivity and Born charges with their ground state (18 atoms, 3×3×3 k-mesh, spin-polarised): 48 min on 32 vCPUs (AMD EPYC).", "Together these used 26 vCPU-hours."]}}